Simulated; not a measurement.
{"formula": "Ti3Ir2Zn", "space_group": "P4/mmm", "property": "Bader charges", "method": {"name": "r²SCAN, with Bader's analysis of the density", "program": "our DFT code", "known_error": "In our tests on over 100 crystals, our DFT code's and VASP's mean charges of an element differed by 0.01 e in the median, and by about 0.3 e at most, in perchlorates, where our DFT code's match a calculation with all the electrons."}, "notes": ["Sites are numbered by element in the order of the structure's list, and are given only where an element's atoms differ by 0.05 e or more.", "A Bader charge is not an oxidation state: in a salt it's usually smaller, and in an alloy it also counts how the atoms share the space.", "Our own script averages the atoms' charges, and gives any maximum of the density on a bond between two like atoms of a non-metal or metalloid to those atoms.", "Electrons between the atoms, as in an electride, count as an atom's unless the density has a maximum there.", "The values leave out spin–orbit coupling."], "structure": {"cell": {"a": 3.174, "c": 8.937}, "sites": [["Ti", "1a", 0, 0, 0], ["Ti", "2g", 0, 0, 0.3292], ["Ir", "2h", 0.5, 0.5, 0.1667], ["Zn", "1d", 0.5, 0.5, 0.5]], "relaxed_in": "r²SCAN", "starting_structure": "a calculated one from the Alexandria database"}, "values": {"mean_charges_e": {"Ti": 1.43, "Ir": -1.7, "Zn": -0.87}, "charges_of_unlike_sites_e": {"Ti1": 1.54, "Ti2": 1.37}, "mean_basin_volumes_Å3": {"Ti": 9.7, "Ir": 21.8, "Zn": 17.3}}, "ground_state": {"method": "r²SCAN", "program": "our DFT code", "energy_above_hull_meV_per_atom": 72, "magnetic_order": "none"}, "run_times": {"this_property": ["Our DFT code, r²SCAN single point with Bader charges (6 atoms, 968 k-points): 22 s on 4 vCPUs (Intel Xeon)."]}}